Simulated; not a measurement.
{"formula": "Na2PtTeO6", "space_group": "P-31c", "property": "spin–orbit splittings at the band edges", "method": {"name": "r²SCAN with spin–orbit coupling", "program": "dft", "known_error": "In our tests on 11 semiconductors with no atom heavier than tellurium, r²SCAN's split-off energies were typically 5% under the measured ones (in Carrier and Wei, arXiv:cond-mat/0403409), while its gaps are usually too narrow, and its spin splittings have had only one test against measurement (Sakano et al., arXiv:1205.3005)."}, "notes": ["The bands, and so the gap, were made self-consistent with spin–orbit coupling, with no atom moved.", "The crystal has an inversion, which with time reversal keeps every level twofold, so no band's spins are split.", "Coordinates of k are in the reciprocal axes of the conventional cell.", "The remaining notes are on the crystal's structure and ground state.", "In our tests on compounds of Rh, Ir, Pd, Pt or Au with oxygen or a halogen, the gap in r²SCAN was typically 30 to 50% narrower than HSE06's, which may itself be too wide."], "structure": {"cell": {"a": 5.258, "c": 10.469}, "sites": [["Na", "4f", "1/3", "2/3", 0.5356], ["Pt", "2c", "1/3", "2/3", 0.25], ["Te", "2a", 0, 0, 0.25], ["O", "12i", 0.0337, 0.3251, 0.1462]], "relaxed_in": "r²SCAN", "starting_structure": "a guess, made by putting other elements into another crystal's structure, and relaxing or resizing it with learned potentials"}, "values": {"r²SCAN_gap_without_the_coupling_eV": 2.67, "r²SCAN_gap_with_the_coupling_eV": 2.58, "valence_top_at": "near k = (0.66, −0.33, 0.29)", "conduction_bottom_at": "near k = (0.66, −0.33, 0.29)", "valence_spin_splitting_meV": 0, "valence_spin_splitting_coefficient_α_eV_Å": 0, "conduction_spin_splitting_meV": 0, "conduction_spin_splitting_coefficient_α_eV_Å": 0}, "ground_state": {"method": "r²SCAN", "program": "dft", "energy_above_hull_meV_per_atom": 0, "magnetic_order": "none"}, "notes_on_the_results": {"notes": ["Without the coupling, neither edge is a threefold level that lies clear of the other bands, so no split-off energy is given."]}, "run_times": {"this_property": ["r²SCAN+SOC single point with band energies (20 atoms, 48 k-points, with a search for the band edges over many further k-points): 18 s on 16 vCPUs (Intel Xeon)."]}}